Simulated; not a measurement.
{"formula": "GaVO4", "space_group": "Cmcm", "property": "band gap under pressure", "method": {"name": "r²SCAN, from cells of slightly less and more volume with the shape and atoms relaxed, at 0 K", "program": "dft", "known_error": "In our tests of r²SCAN on nine mostly stiff crystals without moments, the gap's dE/d ln V was on average 1.0 eV from the measured one and its dE/dP 7 meV per GPa, though a soft crystal's error per GPa can be many times that."}, "notes": ["The remaining notes are on the crystal's structure and ground state.", "In our tests on thirteen oxides of pentavalent V, the gap in r²SCAN was from 13% narrower than the measured one to 30% wider, and more often wider."], "caution": "Some of these results are doubtful; see the notes after them.", "structure": {"cell": {"a": 5.577, "b": 8.191, "c": 6.017}, "sites": [["Ga", "4a", 0, 0, 0], ["V", "4c", 0, 0.358, 0.25], ["O", "8f", 0, 0.238, 0.0297], ["O", "8g", 0.2337, 0.9794, 0.25]], "relaxed_in": "r²SCAN", "starting_structure": "a calculated one from the Alexandria database"}, "values": {"gap_slope_with_pressure_meV_per_GPa": null, "gap_slope_with_log_volume_eV": null, "least_direct_gap_slope_with_log_volume_eV": -0.68, "hydrostatic_bulk_modulus_GPa": 107}, "ground_state": {"method": "r²SCAN", "program": "dft", "energy_above_hull_meV_per_atom": 0, "band_gap_eV": 3.56, "magnetic_order": "none"}, "notes_on_the_results": {"notes": ["With 2% less and more volume (steps of 0.02 in ln V), and the shape and atoms relaxed, the pressure changes by +2.20 and −2.06 GPa, which is a bulk modulus of 107 GPa. Each 1% of volume changes a by 0.12%, b by 0.46% and c by 0.42%.", "The r²SCAN gap changes by +28 meV when squeezed and by −46 meV when stretched. Those make no single slope. The squeezed side alone gives a dE/d ln V of −1.40 eV and the stretched side −2.31, and neither counts as a result.", "The least direct gap changes by +12 meV when squeezed and by −15 meV when stretched, so its dE/d ln V is −0.68 eV and its dE/dP is 6.3 meV per GPa.", "A slope of under 1 eV in the volume is within the method's error, so even its sign is unsure."]}, "run_times": {"this_property": ["r²SCAN relaxation in a fixed cell, 6 runs (12 atoms, 288 k-points): from 9 s (2 steps) to 28 s (6 steps) on 16 vCPUs, summing to 1.7 min.", "r²SCAN single point with band energies, 3 runs (12 atoms, 60 k-points): from 5 s (bands at 56 k-points) to 7 s (bands at 55 k-points) on 4 vCPUs, summing to 17 s.", "Together these used 28 vCPU-minutes."]}}